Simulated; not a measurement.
{"material": "amorphous Si₇₂Ca₁₇Y₁₁ oxynitride with 59% N", "nominal_atomic_percent": {"Ca": 7.17, "N": 34.11, "O": 23.71, "Si": 30.37, "Y": 4.64}, "how_its_cells_were_made": "The learned potential PET-MAD-S 1.6 cooled 6 melts of about 100 atoms (starting temperature 3700 to 4200 K) at 81 to 92 K/ps, with its pressure corrected to DFT's, to 45% of their starting temperature, and then to 300 K in a few ps. VASP, in r²SCAN+rVV10 without spin, then relaxed each glass's atoms and volume at 0 K. Springs kept the hot anions from pairing. So fast a quench leaves more disorder than a real glass has, and the composition may really crystallise or unmix.", "cell": "Number 3 of 6. One cell's values scatter about the glass's.", "atoms_in_the_cell": {"Ca": 7, "N": 33, "O": 23, "Si": 29, "Y": 5}, "structure": {"method": "A learned potential's quench, last relaxed in r²SCAN+rVV10 by our DFT code.", "cubic_cell_side_angstrom": 10.582, "positions_angstrom": {"Ca": [[4.03, 6.85, 0.91], [9.59, 10.32, 8.61], [4.19, 0.87, 7.79], [5.48, 5.71, 5.13], [2.53, 7.45, 7.45], [2.72, 2.91, 9.82], [0.87, 9.42, 4.11]], "N": [[9.32, 4.54, 3.28], [6.17, 2.2, 7.43], [5.44, 2.14, 0.24], [8.63, 5.86, 9.61], [1.61, 3.14, 5.94], [0.24, 5.42, 1.38], [8.35, 3.36, 9.0], [5.08, 8.65, 2.05], [6.93, 0.17, 1.62], [0.19, 1.07, 5.11], [8.9, 1.67, 7.05], [5.26, 7.99, 5.01], [6.19, 5.07, 7.67], [0.9, 6.65, 9.46], [6.01, 4.85, 10.16], [8.76, 7.3, 5.49], [5.18, 0.12, 5.66], [9.54, 10.14, 2.15], [1.21, 1.37, 7.97], [3.02, 5.61, 5.83], [3.67, 3.55, 7.91], [6.86, 9.03, 7.22], [9.56, 7.46, 2.82], [0.69, 5.92, 4.31], [8.1, 0.95, 4.3], [7.29, 3.82, 1.75], [1.29, 9.28, 8.8], [3.4, 6.82, 3.28], [8.99, 7.97, 8.36], [5.78, 9.88, 10.1], [6.23, 7.37, 9.3], [10.32, 5.66, 7.12], [7.85, 8.28, 0.64]], "O": [[3.82, 6.39, 9.02], [0.62, 4.0, 9.76], [2.69, 2.49, 1.48], [7.19, 6.28, 3.39], [9.23, 9.78, 6.27], [4.5, 9.03, 7.67], [10.43, 8.49, 0.35], [2.44, 4.34, 3.33], [7.6, 9.0, 3.52], [1.54, 0.11, 2.2], [6.89, 4.03, 4.49], [7.69, 0.93, 9.45], [2.49, 8.34, 0.53], [0.85, 7.96, 5.94], [3.31, 9.51, 3.86], [0.35, 0.67, 10.42], [2.65, 4.94, 0.57], [3.0, 0.66, 9.88], [4.63, 3.55, 5.71], [2.68, 0.56, 5.8], [4.69, 4.29, 1.87], [4.24, 1.35, 3.55], [10.34, 2.13, 1.93]], "Si": [[7.68, 2.04, 8.15], [5.27, 3.6, 7.34], [7.9, 7.42, 9.73], [1.12, 5.35, 10.58], [5.31, 5.91, 8.97], [3.85, 0.26, 4.67], [8.18, 7.52, 3.87], [5.88, 3.68, 0.85], [8.04, 10.53, 2.96], [3.11, 3.96, 1.9], [2.45, 5.84, 4.25], [5.51, 9.15, 6.15], [9.17, 0.77, 5.63], [7.4, 4.72, 9.06], [1.56, 0.27, 9.24], [1.39, 1.47, 6.26], [9.34, 8.54, 1.51], [9.97, 6.49, 8.55], [0.18, 0.62, 1.51], [6.36, 9.16, 1.1], [1.26, 8.24, 10.12], [10.49, 6.66, 5.73], [7.64, 4.61, 3.2], [4.37, 8.17, 3.56], [3.03, 4.01, 6.37], [6.49, 0.85, 0.05], [5.83, 8.89, 8.67], [10.29, 5.89, 2.87], [8.41, 8.44, 6.76]], "Y": [[3.6, 0.32, 1.49], [6.15, 2.03, 4.8], [10.4, 3.41, 7.75], [9.33, 3.76, 0.81], [0.45, 3.12, 3.86]]}}, "density": {"method": "The volume that VASP's r²SCAN+rVV10 gave after the learned potential's quench.", "known_error": "It was 4% from the measured density (root mean square) in 45 oxide glasses and dense films.", "g_per_cm3": 3.32}, "thermal_conductivity": {"method": "Calculated by the harmonic theory of Allen and Feldman, in r²SCAN+rVV10 without spin, by our plane-wave PAW DFT code. That relaxed the cell's atoms again at its volume, to 0.003 eV/Å, and found its force constants by perturbation theory, at 500 eV and Γ. They were interpolated to 4×4×4 wavevectors, with the long-ranged forces of the Born charges. A mode's diffusivity sums its couplings to the others by the heat flux, and we gave that sum's delta function a Gaussian's standard deviation of 1.5 meV, which is four spacings of the lower half of the modes. The modes have Bose–Einstein statistics, and the structure is frozen at every temperature. Anharmonicity, the long free paths of sound waves, any electrons' heat and a film's interfaces are left out.", "known_error": "It usually reads low, and it failed its check on films. For about 55 bulk oxide glasses at room temperature, it gave a median 0.8 of the measured value, and 0.65 to 1.1 for eight in ten. About a quarter of those were measured as diffusivities, which we multiplied by our own heat capacities. For 19 oxide and nitride films the median was 0.8 too, but that range was 0.5 to 1.6, and it predicted the changes between one laboratory's films no better than assuming none. In–Zn and In–Ga–Zn oxides read 0.45 to 0.75, and no oxide of Hf or Zr could be checked. Other temperatures are nearly unchecked, and the cold values can be much lower still, as Si₃N₄'s was at 100 K.", "at_300_k_w_per_m_k": 1.01, "along_x_y_and_z_at_300_k_w_per_m_k": [0.937, 1.0, 1.1], "by_temperature_w_per_m_k": {"100 K": 0.438, "150 K": 0.656, "200 K": 0.814, "250 K": 0.928, "300 K": 1.01, "400 K": 1.12, "500 K": 1.19, "600 K": 1.23}}, "dielectric_response": {"method": "Perturbation theory in r²SCAN+rVV10 by our DFT code, on a shifted 2×2×2 mesh, with the ions' part from the harmonic modes at Γ. One soft mode can dominate that part in a cell.", "known_error": "These weren't themselves checked against measurements. In 356 oxide cells both constants were a median 2% above those of a method in VASP, whose static constant erred by about 25% against measured oxides. That one was 1.6 to 1.8 times too high for five of nine films with much La or Zr, and only 0.4 to 0.6 of the four highest measured constants, those of Nb₂O₅, SrTa₂O₆, LaLuO₃ and a bismuth borate.", "electronic_dielectric_constant": 3.68, "static_dielectric_constant": 10.8, "mean_born_charges_e": {"Ca": 2.47, "N": -2.41, "O": -2.07, "Si": 3.16, "Y": 3.69}}, "run_times": ["r²SCAN+rVV10 relaxation, perturbation theory with a field and Allen–Feldman sums in our DFT code (97 atoms): 323 s on 16 vCPUs (AMD EPYC)."]}